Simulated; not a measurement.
{"formula": "SrYCuTe2S", "space_group": "Cmcm", "property": "relaxed structure and formation energy", "method": {"name": "r²SCAN+rVV10", "program": "dft", "known_error": "On compounds with a large volume per atom in our tests, it missed measured formation enthalpies by 0.06 eV per atom and volumes by 1.7% on average. Its competing phases and elements may have used any of our builds. Put on one zero, their energies agreed within 0.13 meV per atom in nine of ten, but about one magnetic run in fifty ended in another state."}, "notes": ["A learned potential took the relaxation's first steps, and DFT finished it. No distortion of lower symmetry was looked for, except any that an order of spins or orbitals brings, so the crystal may be unstable against one.", "The values with spin–orbit coupling rest on a further run, with no atom moved. All the others leave it out.", "The hull is built from a list of measured and predicted phases of these elements, in the same method. Most of those were relaxed by a learned potential and then loosely by DFT, which in a few left the potential's cell as it was.", "In our tests the cohesive energies of 22 transition metals missed by 0.4 eV per atom on average, and a compound carries its elements' errors in proportion.", "Our list of phases has no other structure of this formula, so none was compared.", "r²SCAN+rVV10 puts Cu's and Ag's filled d levels too high, so such a compound's gap is typically 0.6 to 1.1 eV too narrow, and can close.", "With spin–orbit coupling a gap in r²SCAN+rVV10 is usually too narrow, so it needn't be nearer the real one than the gap without."], "values": {"formation_energy_eV_per_atom": -1.587, "energy_above_hull_meV_per_atom": 25, "cohesive_energy_eV_per_atom": 4.67, "band_gap_eV": 0.8, "gap_is_direct": false, "least_direct_gap_eV": 1.31, "density_g_per_cm3": 5.59, "volume_Å3_per_atom": 26.1, "magnetic_order": "none", "formation_energy_with_spin_orbit_eV_per_atom": -1.581, "band_gap_with_spin_orbit_eV": 0.67, "least_direct_gap_with_spin_orbit_eV": 1.18, "dimensions_of_bonding": 3, "is_polar": false, "nearest_neighbours_Å": {"Cu–S": 2.42, "Cu–Te": 2.63, "Y–S": 2.78, "Sr–S": 3.06}, "neighbours": {"Sr": "2 S at 3.06 Å (86° apart), 6 Te (4 at 3.42 and 2 at 3.48 Å) and 1 Cu at 3.45 Å", "Y": "2 S at 2.78 Å, 4 Te at 3.03 Å and 4 Cu at 3.37 Å [YS₂Te₄ octahedron]", "Cu": "2 S at 2.42 Å, 2 Te at 2.63 Å and 4 Y at 3.37 Å [CuS₂Te₂ tetrahedron, angles 95 to 120°]", "Te": "1 Cu at 2.63 Å, 2 Y at 3.03 Å and 3 Sr (2 at 3.42 and 1 at 3.48 Å)", "S": "2 Cu at 2.42 Å (120° apart), 2 Y at 2.78 Å and 2 Sr at 3.06 Å"}, "lowest_mixture_of_other_formulas": [{"formula": "SrYCuTe3", "space_group": "Cmcm", "share_of_atoms": 0.5, "formation_energy_eV_per_atom": -1.418, "structure_is_from": "our own calculations"}, {"formula": "SrY2S4", "space_group": "Pnma", "share_of_atoms": 0.292, "formation_energy_eV_per_atom": -2.484, "structure_is_from": "the Materials Project"}, {"formula": "Cu7Te4", "space_group": "P-3m1", "share_of_atoms": 0.115, "formation_energy_eV_per_atom": -0.071, "structure_is_from": "OQMD"}, {"formula": "SrTe", "space_group": "Fm-3m", "share_of_atoms": 0.083, "formation_energy_eV_per_atom": -2.04, "structure_is_from": "the Materials Project"}, {"formula": "Cu", "share_of_atoms": 0.01}], "energy_above_that_mixture_meV_per_atom": 25}, "structure": {"cell": {"a": 4.191, "b": 14.253, "c": 10.485}, "sites": [["Sr", "4c", 0, 0.2793, 0.25], ["Y", "4a", 0, 0, 0], ["Cu", "4c", 0, 0.5212, 0.25], ["Te", "8f", 0, 0.3538, 0.5656], ["S", "4c", 0, 0.9357, 0.25]], "relaxed_in": "r²SCAN+rVV10", "before_relaxation": {"source": "a calculated one from the Open Quantum Materials Database", "space_group": "Cmcm", "cell": {"a": 4.192, "b": 14.433, "c": 10.514}, "sites": [["Sr", "4c", 0, 0.279, 0.25], ["Y", "4a", 0, 0, 0], ["Cu", "4c", 0, 0.5206, 0.25], ["Te", "8f", 0, 0.3535, 0.5652], ["S", "4c", 0, 0.9345, 0.25]]}}, "notes_on_the_results": {"notes": ["Through its 6 Te and 2 S, Sr shares faces with 2 Sr, edges with 4 Sr, 6 Y and 3 Cu, and corners with 4 Y and 4 Cu. Through its 4 Te and 2 S, Y shares edges with 6 Sr, 2 Y and 4 Cu, and corners with 4 Sr and 2 Y (Y–S–Y 141°). Through its 2 Te and 2 S, Cu shares edges with 3 Sr and 4 Y, and corners with 4 Sr and 2 Cu (Cu–S–Cu 120°).", "The formation energy is relative to fcc Sr (ferromagnetic in r²SCAN+rVV10, unlike the real metal; the moments lower that metal by about 8 meV per Sr atom), hcp Y (ferromagnetic in r²SCAN+rVV10, unlike the real metal; the moments lower that metal by about 40 meV per Y atom), fcc Cu, trigonal Te and orthorhombic S₈.", "No moments survive from a start with parallel spins.", "The band gap is indirect, from Γ to the zone-boundary point k = (0, 1, 0). The least direct gap lies at the zone-boundary point k = (0, 1, 0). Here k is in the reciprocal axes of the conventional cell."]}, "run_times": {"relaxation_and_ground_state": ["The learned potential PET-MAD, first guess at the structure, which DFT may not use (12 atoms): 16 s on 4 vCPUs (AMD EPYC).", "r²SCAN+rVV10 single point, 3 runs (12 atoms): from 13 s (48 k-points) to 23 s (48 k-points, spin-polarised) on 4 vCPUs (AMD EPYC), summing to 58 s.", "r²SCAN+rVV10 single point (12 atoms, 192 k-points): 13 s on 16 vCPUs (AMD EPYC).", "r²SCAN+rVV10 relaxation (12 atoms, 81 k-points, 5 steps): 18 s on 16 vCPUs (AMD EPYC).", "r²SCAN+rVV10 single point with band energies (12 atoms, 96 k-points, bands at 99 k-points): 18 s on 16 vCPUs (AMD EPYC).", "r²SCAN+rVV10 single point with band energies (12 atoms, 96 k-points, bands at 8 k-points): 18 s on 4 vCPUs (AMD EPYC).", "r²SCAN+rVV10+SOC single point with band energies, 2 runs (12 atoms, 48 k-points): 15 s (with a search for the band edges over many further k-points) and 16 s (bands at 10 k-points) on 16 vCPUs (AMD EPYC).", "Together these used 27 vCPU-minutes."]}}